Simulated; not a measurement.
{"formula": "Li2Sc2NiPdPb2", "space_group": "P-4m2", "property": "refractive index and optical absorption", "method": {"name": "r²SCAN with spin–orbit coupling, by independent particles, with the shift that would give HSE06's gap without the coupling, and without excitons, local fields or phonons", "program": "dft", "known_error": "In our tests it missed 15 measured gaps of compounds of Tl, Pb or Bi by 0.4 eV on average, mostly too low, and eight refractive indices were 4% too high."}, "notes": ["Each transition is smeared by 0.1 eV, which limits how well an onset is placed.", "The onsets share the error of HSE06's gap. In our tests on eight compounds of Cr, Fe, Co or Ni without moments, HSE06's gap was always wider than the measured one, by 0.5 to 2.3 eV, about as much as it lay above plain r²SCAN's.", "The remaining notes are on the crystal's structure and ground state.", "Without spin–orbit coupling, the gap in r²SCAN of a compound of Pb, Bi or Po can be far wider than the real one, as it is in PbTe and Bi₂Te₃."], "values": {"refractive_index_at_long_wavelengths": 4.74, "electronic_permittivity": 22.5, "refractive_index_at_589_nm": 4.58, "refractive_index_at_589_nm_by_polarisation": {"across c": 4.67, "along c": 4.41}, "birefringence_at_long_wavelengths": 0.029, "birefringence_at_589_nm": 0.258, "abbe_number": null, "onset_of_direct_absorption_at_1_per_μm_eV": 0.81, "onset_above_band_gap_eV": 0.49, "onset_of_direct_absorption_at_10_per_μm_eV": 1.01, "direct_absorption_at_589_nm_per_μm": 52, "efficiency_of_an_ideal_solar_cell_0.5_μm_thick_by_direct_absorption_percent": 4.8}, "structure": {"cell": {"a": 4.576, "c": 6.527}, "sites": [["Li", "1a", 0, 0, 0], ["Li", "1c", 0.5, 0.5, 0.5], ["Sc", "2g", 0, 0.5, 0.2436], ["Ni", "1b", 0.5, 0.5, 0], ["Pd", "1d", 0, 0, 0.5], ["Pb", "2g", 0, 0.5, 0.7599]], "relaxed_in": "r²SCAN", "starting_structure": "a calculated one from the Open Quantum Materials Database"}, "ground_state": {"method": "r²SCAN", "program": "dft", "energy_above_hull_meV_per_atom": 3, "magnetic_order": "none"}, "notes_on_the_results": {"notes": ["Every transition is moved up by 0.10 eV, which without the coupling would make the least direct gap 0.56 eV, as in HSE06. The coupling narrows r²SCAN's least direct gap by 0.01 eV, to 0.46 eV, which the shift makes 0.55 eV. It leaves r²SCAN's band gap as it is, so the band gap is taken as the 0.33 eV in HSE06.", "The polarisations' onsets lie close together: their spread, from where one reaches 1 per μm to where all do, is 0.05 eV.", "Up to 8 eV, the mean ε₂, smoothed by 0.1 eV, has peaks of 23 at 2.2 eV and 21 at 3.7 eV.", "Light of 589 nm lies above the direct gap, so the index there is the real part of a complex one, which we haven't tested and which can change fast with the wavelength. The mean index doesn't rise from 656 nm to 486, where it is 4.75 and 3.38, so it has no Abbe number.", "Sunlight (AM1.5G) offers 68.6 mA/cm² above the band gap of 0.32 eV, of which a film 500 nm thick on a mirror, with no reflection at its front, absorbs 56.7 by direct transitions. With only the radiative loss of a perfect absorber with that gap, a film's efficiency would be 4.8%.", "Without the coupling, by the same functional and shift, absorption would reach 1 per μm at 0.83 eV, which is 0.50 eV above its band gap of 0.33 eV; at 589 nm the absorption would be 53 per μm and the index 4.67; a film's efficiency would be 4.9%."]}, "run_times": {"this_property": ["r²SCAN single point (8 atoms, 64 k-points): 11 s on 4 vCPUs (Intel Xeon).", "HSE06 single point with band energies, 2 runs (8 atoms, 108 k-points): 26 s (bands at 4 k-points) and 28 s (bands at 3 k-points) on 16 vCPUs (Intel Xeon).", "r²SCAN+SOC single point with band energies (8 atoms, 100 k-points, with a search for the band edges over many further k-points): 10 s on 16 vCPUs (Intel Xeon).", "r²SCAN+SOC ground state and band symmetries (8 atoms, 144 k-points): 56 s on 16 vCPUs (Intel Xeon).", "r²SCAN+SOC single point with independent-particle optics (8 atoms, 216 k-points, 13,824-point k-mesh for the optics, 190 bands): 23 min on 16 vCPUs (Intel Xeon).", "r²SCAN single point with independent-particle optics (8 atoms, 216 k-points, 13,824-point k-mesh for the optics, 95 bands): 2.3 min on 16 vCPUs (Intel Xeon).", "r²SCAN single point with independent-particle optics (8 atoms, 256 k-points, 95 bands, k·p interpolation between the k-points): 1.9 min on 4 vCPUs (Intel Xeon).", "Together these used 7.3 vCPU-hours."]}}